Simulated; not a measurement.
{"formula": "TlYCl4", "space_group": "C2/c", "property": "electric field gradients and quadrupole couplings", "method": {"name": "r²SCAN+rVV10", "program": "dft", "known_error": "In our tests on 74 crystals, 83 quadrupole couplings of various elements lay typically 10% from the measured ones, and within 25% four times in five, though small ones can be far off."}, "notes": ["The gradients are for atoms at rest. Vzz is the tensor's principal value of largest size. A coupling is the size of eQVzz/h, for the isotope's tabulated quadrupole moment Q (Stone, IAEA, INDC(NDS)-0833, 2021). A site's number counts its element's sites in the structure's order.", "Spin–orbit coupling is left out, which can move the gradients at and beside Tl. In our tests it moved some heavy elements' by next to nothing, and Bi's in Bi₂Se₃ by over half.", "We haven't compared a gradient at Tl with measurement, so the known error doesn't cover it.", "The remaining notes are on the crystal's structure and ground state.", "The gap of a halide in r²SCAN+rVV10 is typically 25 to 35% too narrow, by our tests."], "structure": {"cell": {"a": 9.326, "b": 14.205, "c": 6.659, "beta": 124.36}, "sites": [["Tl", "4e", 0, 0.1393, 0.25], ["Y", "4e", 0, 0.5877, 0.25], ["Cl", "8f", 0.1604, 0.2856, 0.6767], ["Cl", "8f", 0.2063, 0.4593, 0.2178]], "relaxed_in": "r²SCAN+rVV10", "starting_structure": "a calculated one from the Alexandria database"}, "values": {"sites": {"Tl": {"Vzz_1e21_V_per_m2": -5.76, "asymmetry": 0.18}, "Y": {"Vzz_1e21_V_per_m2": 4.04, "asymmetry": 0.59}, "Cl1": {"Vzz_1e21_V_per_m2": -3.66, "asymmetry": 0.71, "Vzz_axis": "at 83° to its shortest bond (to Y)", "isotope": "35Cl", "quadrupole_coupling_size_MHz": 7.23, "highest_NQR_line_MHz": 3.91}, "Cl2": {"Vzz_1e21_V_per_m2": -4.52, "asymmetry": 0.4, "Vzz_axis": "at 89° to its shortest bond (to Y)", "isotope": "35Cl", "quadrupole_coupling_size_MHz": 8.92, "highest_NQR_line_MHz": 4.58}}}, "ground_state": {"method": "r²SCAN+rVV10", "program": "dft", "energy_above_hull_meV_per_atom": 50, "magnetic_order": "none"}, "notes_on_the_results": {"notes": ["By Löwdin's projections, Cl1's p orbital along the axis of Vzz holds 1.88 electrons, and the two across it 1.79 each on average; Cl2's p orbital along the axis of Vzz holds 1.87 electrons, and the two across it 1.80 each on average. These counts move charge from anions to cations, so they compare only between sites with like neighbours, and to about 0.03 electron. In our tests an imbalance of under 0.2 electron followed the gradient poorly."]}, "run_times": {"this_property": ["r²SCAN+rVV10 single point with electric field gradients (12 atoms, 120 k-points): 12 s on 16 vCPUs (Intel Xeon).", "r²SCAN+rVV10 single point (12 atoms, 120 k-points): 17 s on 16 vCPUs (Intel Xeon).", "Together these used 7.7 vCPU-minutes."]}}